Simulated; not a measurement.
{"formula": "Cs4HF3", "space_group": "Pm-3m", "property": "lattice thermal conductivity", "of": {"temperature_K": 600}, "method": {"name": "the phonons' Boltzmann equation with three-phonon, four-phonon and isotope scattering, and wave-like tunnelling between branches, on forces from r²SCAN+rVV10", "program": "The DFT code, phono3py 4.13 and FourPhonon 1.3, with our own scripts for the force constants", "known_error": "In our tests near 300 K, some in PBEsol, crystals that were too anharmonic for this method or had imaginary modes came out at 0.3 to 4 times the measured value."}, "notes": ["The crystal is taken as perfectly ordered, and any mixing of its elements on one kind of site, as in a solid solution, would usually lower the conductivity, and greatly if their masses differ widely.", "An element's sites are numbered in the order in which the structure lists them.", "Wavevectors q are in the reciprocal axes of the conventional cell.", "The remaining notes are on the crystal's structure and ground state.", "The gap in r²SCAN+rVV10 is typically 20 to 30% too narrow, by our tests."], "caution": "Some of these results are doubtful; see the notes after them.", "values": {"conductivity_W_per_m_K": null}, "structure": {"cell": {"a": 5.998}, "sites": [["Cs", "1a", 0, 0, 0], ["Cs", "3c", 0, 0.5, 0.5], ["H", "1b", 0.5, 0.5, 0.5], ["F", "3d", 0.5, 0, 0]], "relaxed_in": "r²SCAN+rVV10", "starting_structure": "a calculated one from the Alexandria database"}, "ground_state": {"method": "r²SCAN+rVV10", "program": "dft", "energy_above_hull_meV_per_atom": 7, "magnetic_order": "none"}, "notes_on_the_results": {"notes": ["The conductivity isn't settled, since in displacements as large as thermal motion's at 600 K the cubic forces are 48.1% of the harmonic ones, and we trust force constants of the lattice at rest only up to 30%. The fitted force constants give no imaginary phonon.", "Its phonons' widths are on average 40.9% of their frequencies, counting none as over 100%, where we trust this perturbation theory only up to 8%. Without four-phonon scattering, whose calculated rates are unsure once they are so high, the mean width would be 21.4%. The solution itself came to 0.67 W/(m K), as a mean over directions. That and the figures below may be far off, and count as no values. In our tests, crystals that were too anharmonic mostly came out at 0.4 to 0.9 times their measured conductivities, but CuI at 4 times. The force constants were fitted to the forces in 62 randomly displaced supercells, with Born charges found by perturbation theory with r²SCAN.", "The heat capacity is 1.49 MJ/(m³ K). In displacements as large as classical thermal motion's, the cubic forces are 48% of the harmonic ones. The strongest bonds set that figure, which says little of a loosely held atom. Over all the modes, most of which carry little heat, the phonons' widths are on average 40.9% of their frequencies, and would be 21.4% without four-phonon scattering. Four-phonon collisions make 37% of the scattering of those that carry the heat.", "Half of the heat is carried by phonons below 32 cm⁻¹, and nine tenths below 66, in a spectrum that reaches 722 and whose widest gap runs from 224 to 557. Half is carried by free paths of over 4.2 nm, in modes that hold 2.5% of the heat capacity. Half is carried by phonons that are faster than 1.2 km/s, and half by those that live longer than 2.7 ps. These medians follow whichever modes still carry the heat, so more scattering can raise them.", "By frequency, in steps of 20 cm⁻¹ from zero, the shares of the heat are 28, 38, 22, 6, 0, 0, 0 and 1%, with 5% above 160. By branch, counted from the lowest at each wavevector, the first 6 carry 32, 18, 13, 5, 3 and 4%, and the other 18 together 25%.", "These are the 8 modes with the largest shares of the heat on this mesh of 1,331 wavevectors, each with its number of equivalent wavevectors, its frequency, speed and lifetime, and their joint share: branch 1 at q = (1/11, 1/11, 0), ×12, 9 cm⁻¹, 1.2 km/s, 59 ps, 4.6%; branch 2 at q = (1/11, 0, 0), ×6, 6 cm⁻¹, 1.1 km/s, 97 ps, 4.3%; branch 1 at q = (1/11, 0, 0), ×6, 6 cm⁻¹, 1.1 km/s, 97 ps, 4.3%; branch 1 at q = (2/11, 1/11, 0), ×24, 13 cm⁻¹, 1.1 km/s, 32 ps, 3.5%; branch 3 at q = (1/11, 1/11, 0), ×12, 20 cm⁻¹, 2.8 km/s, 7.5 ps, 3.3%; branch 3 at q = (1/11, 0, 0), ×6, 17 cm⁻¹, 3.3 km/s, 6.0 ps, 2.1%; branch 3 at q = (1/11, 1/11, 1/11), ×8, 23 cm⁻¹, 2.6 km/s, 9.2 ps, 2.1%; branch 2 at q = (2/11, 1/11, 0), ×24, 19 cm⁻¹, 2.2 km/s, 4.1 ps, 1.8%. The modes nearest Γ also stand for the longer waves that the mesh misses, so their shares, and those of the lowest frequencies, depend on the mesh. The four-phonon rates are sampled at random, so the lifetime and share of a mode that is scattered mostly that way can be far off.", "It would be 72% higher without four-phonon scattering, the same with one isotope of each element, and the same by relaxation times, which treat every collision as resisting the flow. Tunnelling between modes gives 29% of it, or 0.19 W/(m K), which is left out of the shares of the heat above. Our own correction for the longest sound waves, which phono3py's mesh samples poorly, gives 6% of the conductivity. In grains of 100 nm, whose walls scatter every phonon, it is 0.60 W/(m K), or 90% as much. That includes 0.19 W/(m K) of tunnelling, which was calculated again with the walls' scattering added to the modes' widths. Of the heat in those grains, tunnelling aside, half is carried below 35 cm⁻¹ and nine tenths below 69, and the lowest three branches carry 58%. Tunnelling isn't calculated again for the mean values without four-phonon scattering and with one isotope of each element, but is held at 0.19 W/(m K).", "By the fitted force constants, the lowest optical mode at Γ is 32 cm⁻¹, with 94% of its kinetic energy on Cs (60% on Cs2 and 34% on Cs1); and the lowest mode of the waves that double the cell, at X, is 26 cm⁻¹, moving the atoms mostly across the wavevector, with 88% of its kinetic energy on Cs (50% on Cs2 and 39% on Cs1) and 12% on F. Under 40 cm⁻¹ the fit can be off by tens of cm⁻¹, and can hide a weak instability. A mode can be low because its atoms are heavy, so these shares needn't show which atom is held most loosely.", "At 600 K its phonons are strongly damped. Heat then also shifts their frequencies, which is left out, and can change the value by a third or more. Hydrogen's zero-point motion is large, and its effect on the force constants is left out. In our test, r²SCAN gave LiH 1.5 times its measured conductivity, and NaH 3 times a pressed pellet's.", "A separate calculation of its harmonic spectrum, by frozen waves, found no imaginary mode at its own wavevectors."]}, "run_times": {"this_property": ["Drawing of randomly displaced supercells: 1 s on 4 vCPUs (AMD EPYC).", "r²SCAN+rVV10 single point, 36 runs: from 3 s (40 atoms, 4 k-points) to 11 s (32 atoms, 2×2×2 k-mesh) on 16 vCPUs, summing to 2.8 min.", "r²SCAN+rVV10 single point, 30 runs: from 5 s (24 atoms, 4 k-points) to 9 s (32 atoms, 4 k-points) on 4 vCPUs (AMD EPYC), summing to 3.5 min.", "r²SCAN DFPT permittivity and Born charges with their ground state (8 atoms, 54 k-points, further k-points of its own for the field's response): 8 s on 4 vCPUs (AMD EPYC).", "phono3py and FourPhonon, phonon Boltzmann transport with three-phonon scattering and randomly sampled four-phonon processes, after a fit of force constants to given forces (8 atoms, 1,331 three-phonon q-points): 81 s on 16 vCPUs (AMD EPYC).", "Together these used 81 vCPU-minutes."]}}